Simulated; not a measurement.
{"formula": "Pd8In2Bi", "space_group": "C2/m", "property": "relaxed structure and formation energy", "method": {"name": "r²SCAN", "program": "dft", "known_error": "On alloys and other crystals with few anions or none in our tests, it missed measured formation enthalpies by 0.05 eV per atom and volumes by 1.5% on average. Its competing phases and elements may have used any of our builds. Put on one zero, their energies agreed within 0.13 meV per atom in nine of ten, but about one magnetic run in fifty ended in another state."}, "notes": ["A learned potential took the relaxation's first steps, and DFT finished it. No distortion of lower symmetry was looked for, except any that an order of spins or orbitals brings, so the crystal may be unstable against one.", "The values with spin–orbit coupling rest on a further run, with no atom moved. All the others leave it out. In our tests on four compounds of Pb, formation energies lay 0.12 eV per atom below measured enthalpies on average without the coupling, and 0.03 below with it.", "The hull is built from a list of measured and predicted phases of these elements, in the same method. Most of those were relaxed by a learned potential and then loosely by DFT, which in a few left the potential's cell as it was.", "In our tests the cohesive energies of 22 transition metals missed by 0.4 eV per atom on average, and a compound carries its elements' errors in proportion.", "Without spin–orbit coupling, which lowers free atoms of Tl, Pb, Bi and Po, the cohesive energy is too high.", "The states at the Fermi level are averaged over about 0.1 eV.", "A label such as Pd1 counts that element's sites, in the structure's order.", "The formation energy is relative to fcc Pd (ferromagnetic in r²SCAN, unlike the real metal; the moments lower that metal by about 10 meV per Pd atom), tetragonal In and rhombohedral Bi.", "Our list of phases has no other structure of this formula, so none was compared."], "structure": {"cell": {"a": 14.455, "b": 4.153, "c": 6.348, "beta": 105.62}, "sites": [["Pd", "4i", 0.0939, 0, 0.4635], ["Pd", "4i", 0.1777, 0, 0.9193], ["Pd", "4i", 0.3479, 0, 0.7882], ["Pd", "4i", 0.4621, 0, 0.2723], ["In", "4i", 0.2842, 0, 0.3415], ["Bi", "2a", 0, 0, 0]], "relaxed_in": "r²SCAN", "before_relaxation": {"source": "a calculated one from the Alexandria database", "space_group": "C2/m", "cell": {"a": 14.573, "b": 4.193, "c": 6.414, "beta": 105.48}, "sites": [["Pd", "4i", 0.0938, 0, 0.4638], ["Pd", "4i", 0.1778, 0, 0.9203], ["Pd", "4i", 0.3483, 0, 0.7884], ["Pd", "4i", 0.462, 0, 0.2726], ["In", "4i", 0.284, 0, 0.3416], ["Bi", "2a", 0, 0, 0]]}}, "values": {"formation_energy_eV_per_atom": -0.39, "energy_above_hull_meV_per_atom": 52, "cohesive_energy_eV_per_atom": 4.02, "band_gap_eV": 0.0, "states_at_fermi_level_per_eV_per_atom": 0.47, "unenhanced_sommerfeld_coefficient_mJ_per_K2_per_mol_of_atoms": 1.11, "density_g_per_cm3": 11.67, "volume_Å3_per_atom": 16.68, "magnetic_order": "none", "formation_energy_with_spin_orbit_eV_per_atom": -0.369, "band_gap_with_spin_orbit_eV": 0.0, "states_at_fermi_level_with_spin_orbit_per_eV_per_atom": 0.48, "dimensions_of_bonding": 3, "is_polar": false, "nearest_neighbours_Å": {"Pd–In": 2.71, "Pd–Bi": 2.75}, "neighbours": {"Pd1": "3 In (2 at 2.79 and 1 at 3.05 Å), 8 Pd at 2.82 to 2.92 Å and 1 Bi at 2.89 Å [cuboctahedron]", "Pd2": "3 In (1 at 2.71 and 2 at 2.80 Å), 1 Bi at 2.75 Å and 8 Pd at 2.80 to 2.93 Å [cuboctahedron]", "Pd3": "3 In (1 at 2.74 and 2 at 2.79 Å), 7 Pd at 2.80 to 3.07 Å and 2 Bi at 3.06 Å [cuboctahedron]", "Pd4": "1 In at 2.72 Å, 9 Pd at 2.80 to 3.07 Å and 2 Bi at 2.85 Å [cuboctahedron]", "In": "10 Pd at 2.71 to 3.05 Å and 2 In at 3.23 Å [cuboctahedron]", "Bi": "12 Pd at 2.75 to 3.06 Å [cuboctahedron]"}, "lowest_mixture_of_other_formulas": [{"formula": "Pd3In", "space_group": "I4/mmm", "share_of_atoms": 0.545, "formation_energy_eV_per_atom": -0.503, "structure_is_from": "the Materials Project"}, {"formula": "Pd6InBi", "space_group": "P4/mmm", "share_of_atoms": 0.364, "formation_energy_eV_per_atom": -0.388, "structure_is_from": "Alexandria"}, {"formula": "PdBi", "space_group": "P6_3/mmc", "share_of_atoms": 0.091, "formation_energy_eV_per_atom": -0.298, "structure_is_from": "the Materials Project"}], "energy_above_that_mixture_meV_per_atom": 52}, "notes_on_the_results": {"notes": ["No lower state came from starting with parallel spins."]}, "run_times": {"relaxation_and_ground_state": ["The learned potential PET-MAD, first guess at the structure, which DFT may not use (11 atoms): 12 s on 4 vCPUs (AMD EPYC).", "r²SCAN single point, 2 runs (11 atoms): 12 s (200 k-points, light settings) and 16 s (72 k-points, spin-polarised) on 4 vCPUs (AMD EPYC).", "r²SCAN single point, 3 runs (11 atoms): from 8 s (200 k-points, spin-polarised, light settings) to 19 s (540 k-points) on 16 vCPUs, summing to 39 s.", "r²SCAN relaxation, 2 runs (11 atoms, 5 steps): 16 s (225 k-points) and 31 s (540 k-points) on 16 vCPUs.", "r²SCAN single point with band energies (11 atoms, 240 k-points, bands at 348 k-points): 27 s on 16 vCPUs (Intel Xeon).", "r²SCAN single point with density of states (11 atoms, 135 k-points, 1,080-point k-mesh for the density of states): 22 s on 16 vCPUs (Intel Xeon).", "r²SCAN+SOC single point with density of states (11 atoms, 135 k-points, 1,080-point k-mesh for the density of states): 45 s on 16 vCPUs (Intel Xeon).", "Together these used 51 vCPU-minutes."]}}